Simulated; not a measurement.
{"formula": "BeSnP2", "space_group": "I-42d", "property": "point defect", "of": {"defect": "interstitial Sn"}, "method": {"name": "HSE06 supercell at one k-point, with the atoms held where r²SCAN left them after a search in PBEsol, and corrected for its size", "program": "VASP 6.6.1, with our DFT code for the band gap and the permittivities, and pydefect 0.10.1 for the correction", "known_error": "This sort of defect wasn't checked systematically, but donors' levels deeper than 0.1 eV were 0.3 eV from measured ones on average, and anion vacancies' 0.5 eV."}, "notes": ["Charges from +4 to 0 were calculated, in a supercell of 48 atoms whose images lie 10.1 Å apart. There, at one mean-value k-point, away from Γ, VASP relaxed 21 defect structures with PBEsol, and then, with r²SCAN, the best at each charge that the defect held. A relaxation stops, often at its first step in the second functional, once it is predicted to gain under 4 meV more in the first or 8 meV in the second, and that gain is counted. One that runs out of steps may have up to 50 meV left. The size correction (after Kumagai and Oba) uses a static permittivity of 11.7 to 11.8 by axis.", "The remaining notes are on the crystal's structure and ground state.", "The gap in r²SCAN is typically 20 to 30% too narrow, by our tests."], "caution": "Some of these results are doubtful; see the notes after them.", "values": {"host_band_gap_eV": 1.64, "stable_charges": null, "transition_levels": [{"charges": "+3/0", "above_valence_band_eV": null, "below_conduction_band_eV": null}]}, "structure": {"cell": {"a": 5.408, "c": 10.874}, "sites": [["Be", "4a", 0, 0, 0], ["Sn", "4b", 0, 0, 0.5], ["P", "8d", 0.1986, 0.25, 0.125]], "relaxed_in": "r²SCAN", "starting_structure": "a calculated one from the Materials Project"}, "ground_state": {"method": "r²SCAN", "program": "our DFT code", "energy_above_hull_meV_per_atom": 5, "magnetic_order": "none"}, "notes_on_the_results": {"notes": ["VASP then ran HSE06 on five of the defect's structures and on the perfect cell, with the atoms held. Those are the states that were stable in r²SCAN or might become so, and the hybrid hasn't tested any other charge. The valence-band top is the perfect cell's highest level, moved by r²SCAN's step from its k-point to the true top, and the gap of 1.6 eV is HSE06's by our DFT code. These values leave out spin–orbit coupling, which narrows the ground state's gap by 0.03 eV.", "The study in r²SCAN has these doubts. The closed shell at a charge of +2 came out unstable beside a stable open one, from whose structure it wasn't started. So a lower form or spin of it may have been missed, and its energy and levels aren't settled. That charge may be the lowest in mid-gap, so the energy there isn't settled. The hybrid ran only on its structures, so a level beside a charge of +2 isn't settled here either.", "As the Fermi level rises through the gap, the defect's charge seems to go from +3 to 0. (+3/0) isn't settled, and came out 0.58 eV above the valence-band top and 1.07 eV below the conduction-band bottom. It takes more than one electron at once (negative U), and there the charge +2 lies 0.29 eV higher and +1 lies 0.44 eV higher. No negative state was found to be stable in the gap.", "Counting from the valence-band top, the study from r²SCAN's energies, in the same gap, has (+3/0) at 0.57 eV. Not all of that study's levels are settled.", "At a charge of +3, with one unpaired electron and 40% of the atoms' spin on one Be, it has 4 P at 2.48 to 2.54 Å and 1 Be at 2.74 Å, and one Be atom has moved 2.8 Å away from it. At a charge of 0, it has 2 Be at 2.41 to 2.63 Å, 1 P at 2.53 Å and 2 Sn at 2.71 Å, and one P atom has moved 2.5 Å away from it.", "No run was made at a negative charge, since the search stops where PBEsol shows no level of the defect's own for more electrons, so such a state isn't ruled out.", "Each charge's spin was chosen at a k-point that splits degenerate levels, and in PBEsol unless another came close there, so a higher one may be the true one. Only its likeliest places were calculated, so a lower one may have been missed. At a charge of +3 and 0 it has pushed one Be so far that it may have taken that atom's site, and left that atom as the interstitial. The two may then cost less apart. Only the nearest neighbours are listed, so longer bonds may be left out."]}, "run_times": {"this_property": ["Our DFT code, r²SCAN single point (8 atoms, 75 k-points): 6 s on 4 vCPUs (Intel Xeon Platinum 8488C).", "Our DFT code, HSE06 single point with band energies (8 atoms, 5×5×5 k-mesh, bands at 3 k-points): 62 s on 16 vCPUs (AMD EPYC).", "Our DFT code, r²SCAN single point with band energies (8 atoms, 147 k-points, bands at 4 k-points): 7 s on 4 vCPUs (AMD EPYC).", "Our DFT code, r²SCAN DFPT Γ-point phonons, permittivity and Born charges with their ground state (8 atoms, 147 k-points, 8×8×8 k-mesh for the density and further k-points of its own for the field's response): 29 s on 16 vCPUs (AMD EPYC).", "pydefect, finite-size charge corrections, 22 runs: 2 to 3 s each on 4 vCPUs (AMD EPYC), summing to 50 s.", "Its runs, timed or not, include those on the perfect crystal, and the semilocal search for the defect's structures."]}}